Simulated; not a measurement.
{"formula": "Hf6Ni16Ge7", "space_group": "Fm-3m", "property": "plasma frequency and Fermi velocity", "method": {"name": "r²SCAN", "program": "The DFT code and BoltzTraP2 26.3.1", "known_error": "In our tests on 28 metals, its plasma frequencies missed the measured ones by 13% in the median and were mostly too high, most of all in the magnets Fe and FeSn, at 1.7 and 2.6 times the measured."}, "notes": ["BoltzTraP2 interpolated the bands from 145 irreducible k-points. The sums over the Fermi surface are at 300 K, without spin–orbit coupling. The plasma frequency is Drude's, unscreened. All electrons are taken to have one mean free path λ, which isn't calculated. Correlations that make electrons heavier are left out."], "values": {"plasma_frequency_eV": 2.11, "rms_fermi_velocity_1e5_m_per_s": 2.08, "resistivity_times_mean_free_path_1e-16_ohm_m2": 25.3}, "structure": {"cell": {"a": 11.504}, "sites": [["Hf", "24e", 0.2948, 0, 0], ["Ni", "32f", 0.1185, 0.1185, 0.1185], ["Ni", "32f", 0.3316, 0.3316, 0.3316], ["Ge", "4a", 0, 0, 0], ["Ge", "24d", 0, 0.25, 0.25]], "relaxed_in": "r²SCAN", "starting_structure": "a calculated one from the Materials Project"}, "ground_state": {"method": "r²SCAN", "program": "dft", "energy_above_hull_meV_per_atom": 0, "magnetic_order": "none"}, "notes_on_the_results": {"notes": ["On their own k-mesh, these sums have 0.52 states per eV and atom at the Fermi level."]}, "run_times": {"this_property": ["r²SCAN single point with band energies, 7 runs (29 atoms, 5×5×5 k-mesh): from 13 s (bands at 16 k-points) to 2.3 min (bands at 320 k-points) on 16 vCPUs (AMD EPYC), summing to 7.9 min.", "BoltzTraP2, band interpolation and Boltzmann transport, 4 runs (29 atoms, 12 bands): from 4 s (16 irreducible k-points) to 5 s (145 irreducible k-points) on 4 vCPUs (AMD EPYC), summing to 17 s.", "Together these used 2.1 vCPU-hours."]}}